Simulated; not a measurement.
{"material": "amorphous La₇₁Ti₁₅Y₁₄ oxide", "nominal_atomic_percent": {"La": 27.57, "O": 61.17, "Ti": 5.83, "Y": 5.44}, "how_its_cells_were_made": "The learned potential PET-MAD-S 1.6 cooled 6 melts of about 99 atoms (starting temperature 3500 to 4200 K) at 77 to 93 K/ps, with its pressure corrected to DFT's, to 45% of their starting temperature, and then to 300 K in a few ps. VASP, in r²SCAN+rVV10 without spin, then relaxed each glass's atoms and volume at 0 K. Springs kept the hot anions from pairing. So fast a quench leaves more disorder than a real glass has, and the composition may really crystallise or unmix.", "cell": "Number 5 of 6. One cell's values scatter about the glass's.", "atoms_in_the_cell": {"La": 27, "O": 60, "Ti": 6, "Y": 5}, "structure": {"method": "A learned potential's quench, last relaxed in r²SCAN+rVV10 by our DFT code.", "cubic_cell_side_angstrom": 11.477, "positions_angstrom": {"La": [[10.25, 3.51, 3.45], [4.13, 6.21, 8.24], [1.89, 4.73, 6.08], [4.74, 2.29, 6.02], [7.82, 7.81, 7.85], [5.73, 3.25, 9.92], [9.27, 3.58, 10.91], [10.82, 2.06, 7.6], [2.57, 0.11, 8.45], [1.93, 3.48, 10.22], [7.58, 9.21, 4.68], [11.01, 10.97, 10.09], [10.37, 9.18, 2.29], [2.56, 9.36, 1.31], [2.62, 3.17, 2.73], [4.25, 0.76, 0.26], [1.8, 0.32, 4.67], [6.32, 3.14, 2.5], [5.26, 9.19, 10.23], [11.06, 9.55, 6.52], [1.78, 7.31, 4.14], [4.53, 9.18, 6.25], [10.94, 5.81, 8.55], [8.06, 0.33, 0.84], [7.92, 4.13, 6.58], [7.37, 0.18, 8.24], [4.04, 5.76, 0.94]], "O": [[2.98, 10.49, 10.62], [6.25, 3.79, 4.95], [9.76, 8.81, 8.79], [3.84, 1.87, 9.6], [0.47, 1.74, 3.01], [5.99, 5.52, 2.7], [1.91, 1.8, 0.63], [1.87, 6.28, 8.57], [3.48, 7.15, 5.77], [9.54, 7.38, 0.99], [0.18, 7.07, 6.23], [11.37, 4.62, 10.54], [9.46, 9.86, 0.05], [7.29, 2.28, 11.41], [3.19, 7.69, 11.2], [1.05, 9.54, 4.53], [7.55, 8.31, 10.21], [0.86, 1.35, 9.34], [6.36, 0.35, 4.96], [9.78, 8.08, 4.49], [8.43, 2.13, 2.83], [6.45, 5.97, 9.02], [9.41, 0.71, 9.09], [4.48, 3.14, 1.02], [8.83, 10.75, 3.1], [0.49, 10.74, 1.19], [5.94, 7.3, 0.43], [5.42, 9.63, 3.76], [9.4, 2.56, 5.62], [9.32, 3.8, 8.5], [10.35, 1.49, 0.43], [3.76, 8.66, 8.39], [0.45, 0.25, 6.49], [0.75, 3.86, 7.84], [7.37, 8.15, 2.65], [5.05, 9.78, 1.05], [6.52, 2.38, 7.74], [3.19, 5.12, 3.77], [9.23, 6.17, 6.76], [8.87, 5.34, 4.2], [4.02, 4.79, 10.13], [8.98, 6.31, 10.04], [4.52, 1.9, 3.72], [0.1, 5.35, 4.31], [1.87, 4.78, 1.06], [3.36, 11.28, 2.69], [0.92, 9.88, 8.52], [3.96, 7.7, 2.58], [6.36, 7.39, 5.88], [6.33, 9.61, 7.76], [3.61, 11.43, 6.23], [9.87, 4.71, 1.54], [2.25, 2.66, 5.23], [7.28, 4.96, 0.23], [6.18, 11.35, 10.31], [4.2, 4.55, 6.67], [6.04, 0.61, 2.02], [0.86, 7.77, 2.03], [8.86, 10.63, 6.18], [11.39, 7.66, 10.55]], "Ti": [[5.58, 8.44, 2.11], [5.09, 0.08, 3.44], [10.19, 6.43, 5.16], [9.51, 8.18, 10.63], [0.41, 1.08, 1.3], [7.17, 6.43, 10.64]], "Y": [[8.45, 0.82, 4.62], [0.04, 6.05, 0.76], [1.88, 8.21, 9.56], [5.09, 5.77, 4.73], [8.09, 6.11, 2.2]]}}, "density": {"method": "The volume that VASP's r²SCAN+rVV10 gave after the learned potential's quench.", "known_error": "It was 4% from the measured density (root mean square) in 45 oxide glasses and dense films.", "g_per_cm3": 5.98}, "thermal_conductivity": {"method": "Calculated by the harmonic theory of Allen and Feldman, in r²SCAN+rVV10 without spin, by our plane-wave PAW DFT code. That relaxed the cell's atoms again at its volume, to 0.003 eV/Å, and found its force constants by perturbation theory, at 500 eV and Γ. They were interpolated to 4×4×4 wavevectors, with the long-ranged forces of the Born charges. A mode's diffusivity sums its couplings to the others by the heat flux, and we gave that sum's delta function a Gaussian's standard deviation of 0.89 meV, which is four spacings of the lower half of the modes. The modes have Bose–Einstein statistics, and the structure is frozen at every temperature. Anharmonicity, the long free paths of sound waves, any electrons' heat and a film's interfaces are left out.", "known_error": "It usually reads low, and it failed its check on films. For about 55 bulk oxide glasses at room temperature, it gave a median 0.8 of the measured value, and 0.65 to 1.1 for eight in ten. About a quarter of those were measured as diffusivities, which we multiplied by our own heat capacities. For 19 oxide and nitride films the median was 0.8 too, but that range was 0.5 to 1.6, and it predicted the changes between one laboratory's films no better than assuming none. In–Zn and In–Ga–Zn oxides read 0.45 to 0.75, and no oxide of Hf or Zr could be checked. Other temperatures are nearly unchecked, and the cold values can be much lower still, as Si₃N₄'s was at 100 K.", "at_300_k_w_per_m_k": 0.799, "along_x_y_and_z_at_300_k_w_per_m_k": [0.806, 0.842, 0.75], "by_temperature_w_per_m_k": {"100 K": 0.446, "150 K": 0.596, "200 K": 0.693, "250 K": 0.757, "300 K": 0.799, "400 K": 0.849, "500 K": 0.875, "600 K": 0.89}}, "dielectric_response": {"method": "Perturbation theory in r²SCAN+rVV10 by our DFT code, on a shifted 2×2×2 mesh, with the ions' part from the harmonic modes at Γ. One soft mode can dominate that part in a cell.", "known_error": "These weren't themselves checked against measurements. In 356 oxide cells both constants were a median 2% above those of a method in VASP, whose static constant erred by about 25% against measured oxides. That one was 1.6 to 1.8 times too high for five of nine films with much La or Zr, and only 0.4 to 0.6 of the four highest measured constants, those of Nb₂O₅, SrTa₂O₆, LaLuO₃ and a bismuth borate.", "electronic_dielectric_constant": 4.44, "static_dielectric_constant": 25.3, "mean_born_charges_e": {"La": 4.14, "O": -2.61, "Ti": 4.37, "Y": 3.78}}, "run_times": ["r²SCAN+rVV10 relaxation, perturbation theory with a field and Allen–Feldman sums in our DFT code (98 atoms): 638 s on 16 vCPUs (AMD EPYC)."]}